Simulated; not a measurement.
{"formula": "Cs3PbCd2Cl9", "space_group": "P-3m1", "property": "Bader charges", "method": {"name": "r²SCAN+rVV10, with Bader's analysis of the density", "program": "our DFT code", "known_error": "In our tests on over 100 crystals, our DFT code's and VASP's mean charges of an element differed by 0.01 e in the median, and by about 0.3 e at most, in perchlorates, where our DFT code's match a calculation with all the electrons."}, "notes": ["A Bader charge is not an oxidation state: in a salt it's usually smaller, and in an alloy it also counts how the atoms share the space.", "Our own script averages the atoms' charges, and gives any maximum of the density on a bond between two like atoms of a non-metal or metalloid to those atoms.", "The values leave out spin–orbit coupling.", "The remaining notes are on the crystal's structure and ground state.", "Without spin–orbit coupling, the gap in r²SCAN+rVV10 of a halide of Tl or Pb is typically about 10% too narrow.", "With spin–orbit coupling a gap in r²SCAN+rVV10 is usually too narrow, so it needn't be nearer the real one than the gap without."], "values": {"mean_charges_e": {"Cs": 0.89, "Pb": 1.33, "Cd": 1.23, "Cl": -0.72}, "mean_basin_volumes_Å3": {"Cs": 39.0, "Pb": 22.3, "Cd": 15.4, "Cl": 32.0}}, "structure": {"cell": {"a": 7.551, "c": 9.286}, "sites": [["Cs", "1a", 0, 0, 0], ["Cs", "2d", "1/3", "2/3", 0.33], ["Pb", "1b", 0, 0, 0.5], ["Cd", "2d", "1/3", "2/3", 0.844], ["Cl", "3e", 0.5, 0, 0], ["Cl", "6i", 0.1734, 0.8266, 0.6782]], "relaxed_in": "r²SCAN+rVV10", "starting_structure": "a calculated one from the Alexandria database"}, "ground_state": {"method": "r²SCAN+rVV10", "program": "our DFT code", "energy_above_hull_meV_per_atom": 8, "magnetic_order": "none"}, "run_times": {"this_property": ["Our DFT code, r²SCAN+rVV10 single point with Bader charges (15 atoms, 100 k-points): 54 s on 4 vCPUs (Intel Xeon)."]}}